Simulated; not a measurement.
{"formula": "Li2GeSiS4", "space_group": "Pmn2_1", "property": "Bader charges", "method": {"name": "r²SCAN, with Bader's analysis of the density", "program": "our DFT code", "known_error": "In our tests on over 100 crystals, our DFT code's and VASP's mean charges of an element differed by 0.01 e in the median, and by about 0.3 e at most, in perchlorates, where our DFT code's match a calculation with all the electrons."}, "notes": ["Sites are numbered by element in the order of the structure's list, and are given only where an element's atoms differ by 0.05 e or more.", "A Bader charge is not an oxidation state: in a salt it's usually smaller, and in an alloy it also counts how the atoms share the space.", "Our own script averages the atoms' charges, and gives any maximum of the density on a bond between two like atoms of a non-metal or metalloid to those atoms.", "The remaining notes are on the crystal's structure and ground state.", "The gap in r²SCAN is typically 20 to 30% too narrow, by our tests."], "structure": {"cell": {"a": 8.799, "b": 6.378, "c": 5.806}, "sites": [["Li", "4b", 0.2469, 0.1842, 0], ["Ge", "2a", 0, 0.7151, 0.0104], ["Si", "2a", 0, 0.3431, 0.4819], ["S", "2a", 0, 0.3528, 0.1088], ["S", "2a", 0, 0.6645, 0.5949], ["S", "4b", 0.2028, 0.1926, 0.5815]], "relaxed_in": "r²SCAN", "starting_structure": "a calculated one from the Alexandria database"}, "values": {"mean_charges_e": {"Li": 0.89, "Ge": 0.92, "Si": 2.68, "S": -1.35}, "charges_of_unlike_sites_e": {"S1": -1.28, "S2": -1.3, "S3": -1.4}, "mean_basin_volumes_Å3": {"Li": 3.8, "Ge": 20.5, "Si": 5.8, "S": 32.2}}, "ground_state": {"method": "r²SCAN", "program": "our DFT code", "energy_above_hull_meV_per_atom": 33, "magnetic_order": "none"}, "run_times": {"this_property": ["Our DFT code, r²SCAN single point with Bader charges (16 atoms, 120 k-points): 28 s on 4 vCPUs (Intel Xeon)."]}}